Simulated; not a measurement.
{"formula": "MoPt2GeSi2", "space_group": "Pmc2_1", "property": "band gap", "method": {"name": "HSE06, without phonons or spin–orbit coupling", "program": "dft", "known_error": "In our tests HSE06 closed several narrow gaps, of up to 0.3 eV, and an optical one of 0.75 eV. A zero can also be false where the real crystal has a lower symmetry."}, "values": {"band_gap_eV": 0.0, "band_gap_with_spin_orbit_eV": null}, "structure": {"cell": {"a": 3.522, "b": 9.297, "c": 5.538}, "sites": [["Mo", "2a", 0, 0.1046, 0], ["Pt", "2a", 0, 0.2076, 0.4959], ["Pt", "2b", 0.5, 0.4626, 0.5014], ["Ge", "2a", 0, 0.3744, 0.8412], ["Si", "2b", 0.5, 0.0627, 0.6723], ["Si", "2b", 0.5, 0.2762, 0.1907]], "relaxed_in": "r²SCAN", "starting_structure": "a calculated one from the Open Quantum Materials Database"}, "ground_state": {"method": "r²SCAN", "program": "dft", "energy_above_hull_meV_per_atom": 10, "band_gap_eV": 0.0, "band_gap_with_spin_orbit_eV": 0.0, "magnetic_order": "none"}, "notes_on_the_results": {"notes": ["HSE06 with spin–orbit coupling wasn't run, since so plain a metal would have no gap with it either."]}, "run_times": {"this_property": ["HSE06 single point with band energies (12 atoms, 96 k-points, bands at 5 k-points): 49 s on 16 vCPUs (Intel Xeon)."]}}